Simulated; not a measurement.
{"formula": "Rb3NaTh2S6", "space_group": "C2/m", "property": "spin–orbit splittings at the band edges", "method": {"name": "r²SCAN with spin–orbit coupling", "program": "dft", "known_error": "In our tests on 11 semiconductors with no atom heavier than tellurium, r²SCAN's split-off energies were typically 5% under the measured ones (in Carrier and Wei, arXiv:cond-mat/0403409), while its gaps are usually too narrow, and its spin splittings have had only one test against measurement (Sakano et al., arXiv:1205.3005)."}, "notes": ["The bands, and so the gap, were made self-consistent with spin–orbit coupling, with no atom moved.", "The crystal has an inversion, which with time reversal keeps every level twofold, so no band's spins are split.", "Coordinates of k are in the reciprocal axes of the conventional cell.", "The remaining notes are on the crystal's structure and ground state.", "The gap in r²SCAN+rVV10 is typically 20 to 30% too narrow, by our tests."], "structure": {"cell": {"a": 7.295, "b": 12.628, "c": 7.965, "beta": 107.55}, "sites": [["Rb", "2a", 0, 0, 0], ["Rb", "4g", 0, 0.3436, 0], ["Na", "2d", 0, 0.5, 0.5], ["Th", "4h", 0, 0.1675, 0.5], ["S", "4i", 0.2119, 0, 0.696], ["S", "8j", 0.2452, 0.3218, 0.7018]], "relaxed_in": "r²SCAN+rVV10", "starting_structure": "a calculated one from the Alexandria database"}, "values": {"r²SCAN_gap_without_the_coupling_eV": 3.34, "r²SCAN_gap_with_the_coupling_eV": 3.31, "valence_top_at": "zone-boundary point k = (0.5, 0.5, 0)", "conduction_bottom_at": "zone-boundary point k = (0.5, 0.5, −0.5)", "valence_spin_splitting_meV": 0, "valence_spin_splitting_coefficient_α_eV_Å": 0, "conduction_spin_splitting_meV": 0, "conduction_spin_splitting_coefficient_α_eV_Å": 0}, "ground_state": {"method": "r²SCAN+rVV10", "program": "dft", "energy_above_hull_meV_per_atom": 0, "magnetic_order": "none"}, "notes_on_the_results": {"notes": ["Without the coupling, neither edge is a threefold level that lies clear of the other bands, so no split-off energy is given."]}, "run_times": {"this_property": ["r²SCAN single point, 2 runs (12 atoms): 9 s (24 k-points) and 15 s (5×5×5 k-mesh) on 4 vCPUs (AMD EPYC).", "r²SCAN single point with band energies, 2 runs (12 atoms, 24 k-points): 8 s (bands at 70 k-points) and 9 s (bands at 75 k-points) on 16 vCPUs (AMD EPYC).", "r²SCAN single point with band energies (12 atoms, 24 k-points, bands at 41 k-points): 16 s on 4 vCPUs (AMD EPYC).", "r²SCAN+SOC single point with band energies (12 atoms, 24 k-points, with a search for the band edges over many further k-points): 14 s on 16 vCPUs (AMD EPYC).", "Together these used 11 vCPU-minutes."]}}